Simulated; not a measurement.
{"material": "Mo₃Os on Ge(110)", "family": "metallic compounds on silicon and germanium", "design": {"semiconductor": "Ge", "face": "(110)", "contact": "Mo3Os"}, "name": "Mo₃Os on Ge(110)", "semiconductor": "Ge", "semiconductor_face": "(110)", "contact": "Mo3Os", "contact_structure": "relaxed from COD 1538575", "contact_space_group": "Pm-3n", "spin": "none, so any magnetic order is left out", "terminating_element": null, "segregated_element": null, "method": "Periodic cells of alternating semiconductor and contact, each with two interfaces and its own orientation of the contact, which takes the strain. The learned potential PET-MAD chose each cell's endings and arrangement. Our DFT code then relaxed all but the semiconductor's middle in r²SCAN (PAW, 480 eV). A barrier joins r²SCAN's Fermi level to the bulk's HSE06 band edges through the electrostatic potential in that middle, with spin–orbit coupling in the valence edge. It and the interface energy are means of the cell's two interfaces. The interface energy is against the bulk semiconductor and the strained contact, whose strain energy is the learned potential's, at the chemical potentials given, which are in the middle of any range that is left free, and against the pure element for any added atoms. That with no reservoir has each cell at the potentials that favour it least, of those that the two crystals allow. A relaxation has settled once its forces are under 0.12 eV/Å and the next step promises under 0.03 eV, or once they are under 0.35 eV/Å and two steps have gained under 0.03 eV.", "check_against_measurements": {"summary": "This method failed its comparison with measurements on such contacts. Against published barriers of 12 compound contacts on Si and Ge, half of them sputtered nitrides and most with one reading, it was 0.30 eV off (root mean square). The difference between two contacts was 0.36 eV off, which is worse than the 0.26 eV of predicting none, and had the right sign in only 7 of 18 pairs that differ by 0.2 eV or more. Three of the nitrides, including the worst miss, had an amorphous layer at the interface, which the calculation lacks, but it fails without them too. SiGe and interface energies are unchecked. So these values are this method's, and aren't known to be a real contact's.", "properties": {}}, "known_limit": "In the comparison with measurements, six of the seven contacts on Ge whose electron barriers were calculated under 0.35 eV measure 0.49 to 0.60 eV. So a low calculated electron barrier on Ge, or a high one for holes, is probably not a real contact's.", "notes": ["with one cell, the barrier is that of the arrangement found, and another search could give a different one", "every interface is clean and at 0 K; the search lets the outer 3 to 4 Å of each crystal mix, which for a reactive metal can take up most or all of the contact, as that may be only 11 Å thick", "the search is short and can miss the lowest arrangement, and the barriers have no image lowering or band bending", "the k-mesh is shifted to leave out the zone's centre, so states at a band's very edge aren't sampled; a negative barrier means that the Fermi level lies in the band, and its size is rough", "VASP supplied the band edges' small steps from the k-mesh to the true extrema, and the spin–orbit shift"], "caution": "Some of these results are doubtful; see the notes after them.", "electron_barrier_eV": 0.62, "hole_barrier_eV": 0.03, "hse06_band_gap_eV": 0.65, "interface_energy_J_per_m2": 1.1, "interface_energy_with_no_reservoir_J_per_m2": 1.1, "values_are": "means over the cells", "cells_without_a_result": 0, "barrier_standard_error_eV": 0.14, "barrier_standard_error_is": "from the 0.14 eV by which such a contact's cells usually scatter", "chemical_potentials_against_the_elements_eV": {"Ge": 0.0, "Mo": 0.01, "Os": 0.01}, "cells": [{"contact_face": "(110)", "contact_strains_percent": [-1.1, -1.1], "area_angstrom2": 68.3, "formula": "Ge76Mo49Os15", "electron_barrier_eV": 0.62, "hole_barrier_eV": 0.03, "interface_energy_J_per_m2": 1.1, "rough_electron_barriers_at_the_semiconductors_upper_and_lower_faces_from_the_field_in_its_middle_eV": [0.7, 0.54], "k_mesh": [4, 4, 1], "largest_force_eV_per_angstrom": 0.073, "relaxation_settled": true, "thickest_mixed_layer_angstrom": 1.1, "contact_atoms": 64, "contact_atoms_over_3.6_angstrom_from_the_semiconductors": 39, "structure_from_the_learned_potential": {"lattice_angstrom": [[4.013, 5.676, 0.0], [-8.027, 5.676, 0.0], [0.695, 2.148, 39.479]], "species": ["Mo", "Mo", "Mo", "Mo", "Mo", "Mo", "Mo", "Mo", "Mo", "Mo", "Mo", "Mo", "Ge", "Os", "Os", "Os", "Ge", "Ge", "Mo", "Ge", "Ge", "Ge", "Ge", "Ge", "Ge", "Ge", "Ge", "Ge", "Ge", "Ge", "Ge", "Ge", "Ge", "Ge", "Ge", "Ge", "Ge", "Ge", "Ge", "Ge", "Ge", "Ge", "Ge", "Ge", "Ge", "Ge", "Ge", "Ge", "Ge", "Ge", "Ge", "Ge", "Ge", "Ge", "Ge", "Ge", "Ge", "Ge", "Ge", "Ge", "Ge", "Ge", "Ge", "Ge", "Ge", "Ge", "Ge", "Ge", "Ge", "Ge", "Ge", "Ge", "Ge", "Ge", "Ge", "Ge", "Ge", "Ge", "Ge", "Ge", "Ge", "Ge", "Ge", "Ge", "Ge", "Ge", "Ge", "Ge", "Ge", "Ge", "Ge", "Ge", "Mo", "Mo", "Mo", "Mo", "Mo", "Mo", "Mo", "Mo", "Mo", "Mo", "Mo", "Mo", "Os", "Os", "Os", "Os", "Mo", "Mo", "Mo", "Mo", "Mo", "Mo", "Mo", "Mo", "Mo", "Mo", "Mo", "Mo", "Os", "Os", "Os", "Os", "Mo", "Mo", "Mo", "Mo", "Mo", "Mo", "Mo", "Mo", "Mo", "Mo", "Mo", "Mo", "Os", "Os", "Os", "Os"], "cartesian_positions_angstrom": [[-3.207, 5.652, -16.091], [-4.245, 8.484, -16.02], [-0.205, 5.587, -15.979], [0.832, 2.843, -15.919], [-3.696, 2.83, -15.198], [-5.67, 4.268, -15.194], [-7.692, 5.664, -15.164], [-1.698, 1.356, -15.107], [-2.225, 7.153, -14.34], [-5.238, 6.92, -14.255], [-1.362, 4.184, -14.179], [1.919, 4.366, -14.133], [-3.649, 5.001, -13.442], [0.087, 6.56, -13.446], [-3.607, 9.13, -13.413], [0.288, 2.146, -13.362], [3.509, 5.626, -12.515], [-2.19, 2.371, -12.465], [-5.883, 5.328, -12.275], [-1.499, 8.403, -12.166], [0.254, 4.415, -12.088], [-5.516, 8.237, -12.052], [-4.078, 5.519, -10.241], [-2.021, 6.991, -10.142], [0.036, 0.143, -10.036], [-2.028, 1.546, -10.042], [0.053, 5.66, -9.975], [-5.895, 7.153, -9.9], [-2.008, 8.435, -8.1], [-4.06, 4.271, -8.085], [-3.956, 9.956, -8.073], [-2.042, 2.882, -7.998], [-0.005, 4.245, -7.995], [2.044, 2.917, -7.949], [-2.007, 7.095, -6.02], [-6.02, 7.095, -6.02], [2.007, 7.095, -6.02], [-4.013, 5.676, -6.02], [-8.027, 5.676, -6.02], [0.0, 5.676, -6.02], [-4.013, 4.257, -4.013], [-4.013, 9.932, -4.013], [0.0, 4.257, -4.013], [-2.007, 8.514, -4.013], [-6.02, 8.514, -4.013], [-2.007, 2.838, -4.013], [-2.007, 7.095, -2.007], [-6.02, 7.095, -2.007], [2.007, 7.095, -2.007], [-4.013, 5.676, -2.007], [-8.027, 5.676, -2.007], [0.0, 5.676, -2.007], [-4.013, 4.257, 0.0], [-4.013, 9.932, 0.0], [0.0, 4.257, 0.0], [-2.007, 8.514, 0.0], [-6.02, 8.514, 0.0], [-2.007, 2.838, 0.0], [-2.007, 7.095, 2.007], [-6.02, 7.095, 2.007], [2.007, 7.095, 2.007], [-4.013, 5.676, 2.007], [-8.027, 5.676, 2.007], [0.0, 5.676, 2.007], [-4.013, 4.257, 4.013], [-4.013, 9.932, 4.013], [0.0, 4.257, 4.013], [-2.007, 8.514, 4.013], [-6.02, 8.514, 4.013], [-2.007, 2.838, 4.013], [-2.007, 7.095, 6.02], [-6.02, 7.095, 6.02], [2.007, 7.095, 6.02], [-4.013, 5.676, 6.02], [-8.027, 5.676, 6.02], [0.0, 5.676, 6.02], [-4.074, 4.179, 7.984], [2.063, 2.911, 7.986], [0.017, 4.24, 8.03], [-2.028, 2.849, 8.03], [-3.984, 9.998, 8.074], [-2.042, 8.447, 8.072], [-2.126, 6.735, 9.892], [0.121, 0.356, 9.898], [-4.219, 5.414, 10.072], [-5.813, 7.352, 10.075], [-2.085, 1.529, 10.11], [0.069, 5.548, 10.118], [-2.962, 2.892, 12.07], [0.96, 4.179, 12.077], [-7.076, 5.469, 12.118], [-2.947, 7.282, 12.121], [-4.547, 4.85, 12.686], [-5.48, 7.902, 12.695], [-0.589, 1.951, 12.845], [-1.412, 5.12, 12.843], [1.009, 6.375, 13.81], [-0.944, 7.845, 13.805], [2.961, 4.899, 13.808], [-3.005, 9.214, 13.853], [-6.472, 6.433, 14.521], [-3.558, 6.316, 14.518], [0.459, 3.481, 14.57], [-2.462, 3.593, 14.566], [-0.982, 1.413, 15.473], [-1.019, 5.663, 15.475], [-5.002, 4.277, 15.499], [-5.026, 8.474, 15.505], [0.527, 7.799, 16.373], [-3.509, 10.668, 16.366], [1.487, 4.952, 16.376], [-2.505, 7.76, 16.359], [-1.0, 3.54, 17.253], [-5.015, 6.376, 17.237], [0.999, 2.12, 17.245], [-3.002, 4.96, 17.24], [2.501, 6.368, 18.159], [-1.515, 9.197, 18.126], [-0.488, 6.39, 18.159], [-4.505, 9.23, 18.136], [1.003, 4.25, 19.041], [-3.013, 7.085, 19.013], [-3.004, 2.833, 19.035], [-7.022, 5.674, 19.026], [-1.507, 4.953, 19.925], [-5.522, 7.795, 19.902], [-0.492, 2.128, 19.934], [-4.515, 4.956, 19.891], [1.014, 6.383, 20.821], [-3.004, 9.22, 20.791], [3.014, 4.971, 20.809], [-0.998, 7.791, 20.807], [0.504, 3.557, 21.725], [-3.508, 6.37, 21.646], [-2.52, 3.531, 21.718], [-6.516, 6.361, 21.703], [-1.009, 1.408, 22.604], [-5.016, 4.233, 22.562], [-0.973, 5.66, 22.596], [-5.02, 8.528, 22.539]]}, "structure_relaxed_in_r2scan": {"lattice_angstrom": [[4.013, 5.676, 0.0], [-8.027, 5.676, 0.0], [0.692, 2.116, 39.433]], "species": ["Mo", "Mo", "Mo", "Mo", "Mo", "Mo", "Mo", "Mo", "Mo", "Mo", "Mo", "Mo", "Ge", "Os", "Os", "Os", "Ge", "Ge", "Mo", "Ge", "Ge", "Ge", "Ge", "Ge", "Ge", "Ge", "Ge", "Ge", "Ge", "Ge", "Ge", "Ge", "Ge", "Ge", "Ge", "Ge", "Ge", "Ge", "Ge", "Ge", "Ge", "Ge", "Ge", "Ge", "Ge", "Ge", "Ge", "Ge", "Ge", "Ge", "Ge", "Ge", "Ge", "Ge", "Ge", "Ge", "Ge", "Ge", "Ge", "Ge", "Ge", "Ge", "Ge", "Ge", "Ge", "Ge", "Ge", "Ge", "Ge", "Ge", "Ge", "Ge", "Ge", "Ge", "Ge", "Ge", "Ge", "Ge", "Ge", "Ge", "Ge", "Ge", "Ge", "Ge", "Ge", "Ge", "Ge", "Ge", "Ge", "Ge", "Ge", "Ge", "Mo", "Mo", "Mo", "Mo", "Mo", "Mo", "Mo", "Mo", "Mo", "Mo", "Mo", "Mo", "Os", "Os", "Os", "Os", "Mo", "Mo", "Mo", "Mo", "Mo", "Mo", "Mo", "Mo", "Mo", "Mo", "Mo", "Mo", "Os", "Os", "Os", "Os", "Mo", "Mo", "Mo", "Mo", "Mo", "Mo", "Mo", "Mo", "Mo", "Mo", "Mo", "Mo", "Os", "Os", "Os", "Os"], "cartesian_positions_angstrom": [[-3.215, 5.682, -16.072], [-4.242, 8.526, -16.017], [-0.187, 5.626, -15.973], [0.833, 2.856, -15.935], [-3.674, 2.893, -15.124], [-5.636, 4.308, -15.115], [-7.686, 5.688, -15.12], [-1.68, 1.408, -15.057], [-2.161, 7.175, -14.325], [-5.213, 6.964, -14.233], [-1.35, 4.233, -14.169], [1.852, 4.369, -14.138], [-3.631, 5.067, -13.373], [0.126, 6.536, -13.483], [-3.633, 9.11, -13.502], [0.35, 2.156, -13.412], [3.493, 5.618, -12.521], [-2.102, 2.338, -12.452], [-5.938, 5.384, -12.248], [-1.572, 8.443, -12.094], [0.178, 4.379, -12.046], [-5.522, 8.259, -12.014], [-4.071, 5.49, -10.237], [-2.051, 7.006, -10.126], [0.083, 0.109, -10.048], [-2.012, 1.496, -10.04], [0.023, 5.663, -9.951], [-5.855, 7.142, -9.877], [-2.015, 8.427, -8.078], [-4.066, 4.258, -8.078], [-3.959, 9.948, -8.06], [-2.042, 2.872, -8.007], [-0.018, 4.247, -7.984], [2.024, 2.927, -7.927], [-2.007, 7.095, -6.02], [-6.02, 7.095, -6.02], [2.007, 7.095, -6.02], [-4.013, 5.676, -6.02], [-8.027, 5.676, -6.02], [0.0, 5.676, -6.02], [-4.013, 4.257, -4.013], [-4.013, 9.932, -4.013], [0.0, 4.257, -4.013], [-2.007, 8.514, -4.013], [-6.02, 8.514, -4.013], [-2.007, 2.838, -4.013], [-2.007, 7.095, -2.007], [-6.02, 7.095, -2.007], [2.007, 7.095, -2.007], [-4.013, 5.676, -2.007], [-8.027, 5.676, -2.007], [0.0, 5.676, -2.007], [-4.013, 4.257, 0.0], [-4.013, 9.932, 0.0], [0.0, 4.257, 0.0], [-2.007, 8.514, 0.0], [-6.02, 8.514, 0.0], [-2.007, 2.838, 0.0], [-2.007, 7.095, 2.007], [-6.02, 7.095, 2.007], [2.007, 7.095, 2.007], [-4.013, 5.676, 2.007], [-8.027, 5.676, 2.007], [0.0, 5.676, 2.007], [-4.013, 4.257, 4.013], [-4.013, 9.932, 4.013], [0.0, 4.257, 4.013], [-2.007, 8.514, 4.013], [-6.02, 8.514, 4.013], [-2.007, 2.838, 4.013], [-2.007, 7.095, 6.02], [-6.02, 7.095, 6.02], [2.007, 7.095, 6.02], [-4.013, 5.676, 6.02], [-8.027, 5.676, 6.02], [0.0, 5.676, 6.02], [-4.065, 4.171, 7.975], [2.062, 2.923, 7.976], [0.013, 4.242, 8.008], [-2.018, 2.851, 8.008], [-3.978, 10.002, 8.057], [-2.039, 8.444, 8.056], [-2.159, 6.7, 9.871], [0.161, 0.394, 9.874], [-4.261, 5.405, 10.043], [-5.763, 7.365, 10.044], [-2.058, 1.523, 10.092], [0.055, 5.566, 10.094], [-2.961, 2.888, 12.031], [0.963, 4.2, 12.034], [-7.039, 5.46, 12.098], [-2.987, 7.289, 12.101], [-4.537, 4.836, 12.675], [-5.485, 7.934, 12.677], [-0.553, 1.966, 12.814], [-1.441, 5.112, 12.81], [1.009, 6.38, 13.787], [-0.935, 7.86, 13.776], [2.949, 4.898, 13.774], [-3.004, 9.213, 13.864], [-6.5, 6.421, 14.498], [-3.529, 6.334, 14.503], [0.453, 3.495, 14.549], [-2.449, 3.582, 14.544], [-0.973, 1.416, 15.479], [-1.023, 5.669, 15.476], [-4.988, 4.288, 15.504], [-5.035, 8.471, 15.508], [0.518, 7.813, 16.349], [-3.496, 10.667, 16.355], [1.503, 4.952, 16.35], [-2.512, 7.763, 16.357], [-0.996, 3.541, 17.217], [-5.011, 6.379, 17.202], [1.004, 2.12, 17.216], [-3.002, 4.954, 17.216], [2.492, 6.369, 18.137], [-1.51, 9.184, 18.129], [-0.471, 6.387, 18.131], [-4.506, 9.238, 18.135], [1.007, 4.248, 19.021], [-3.001, 7.094, 19.007], [-2.999, 2.829, 19.021], [-7.021, 5.663, 18.99], [-1.506, 4.938, 19.884], [-5.524, 7.783, 19.872], [-0.479, 2.132, 19.887], [-4.511, 4.98, 19.86], [1.023, 6.383, 20.796], [-3.002, 9.216, 20.78], [3.023, 4.979, 20.78], [-0.998, 7.793, 20.776], [0.487, 3.539, 21.69], [-3.496, 6.349, 21.643], [-2.515, 3.547, 21.688], [-6.511, 6.371, 21.676], [-1.0, 1.409, 22.587], [-5.022, 4.224, 22.549], [-0.968, 5.66, 22.567], [-5.032, 8.507, 22.494]]}}], "notes_on_the_results": {"notes": ["at hole barriers under 0.02 eV the Fermi level is inside r²SCAN's own valence band, whose holes may hold the barrier up"]}, "run_times": ["structure search with the learned potential PET-MAD (140 atoms): 795 s on 16 vCPUs (AMD EPYC).", "r²SCAN relaxation in our DFT code (140 atoms): 230 s on 16 vCPUs (AMD EPYC).", "r²SCAN single point in our DFT code (140 atoms): 369 s on 60 vCPUs (AMD EPYC)."]}